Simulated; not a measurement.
{"formula": "VMn4Ru", "space_group": "C2", "property": "relaxed structure and formation energy", "method": {"name": "r²SCAN", "program": "dft", "known_error": "On magnetic metals in our tests, it missed measured formation enthalpies by 0.08 eV per atom and volumes by 2% on average. Its competing phases and elements may have used any of our builds. Put on one zero, their energies agreed within 0.13 meV per atom in nine of ten, but about one magnetic run in fifty ended in another state."}, "notes": ["A learned potential took the relaxation's first steps, and DFT finished it. No distortion of lower symmetry was looked for, except any that an order of spins or orbitals brings, so the crystal may be unstable against one.", "The hull is built from a list of measured and predicted phases of these elements, in the same method. Most of those were relaxed by a learned potential and then loosely by DFT, which in a few left the potential's cell as it was.", "In our tests the cohesive energies of 22 transition metals missed by 0.4 eV per atom on average, and a compound carries its elements' errors in proportion.", "The states at the Fermi level are averaged over about 0.1 eV.", "A label such as Mn1 counts that element's sites, in the structure's order.", "The formation energy is relative to bcc V, antiferromagnetic δ-Mn (lower in r²SCAN than its usual form) and hcp Ru.", "Our list of phases has no other structure of this formula, so none was compared.", "r²SCAN can give a metal moments that are too large, or that the real one lacks, and can choose the wrong order.", "r²SCAN's large moments on Mn made several metals' volumes over 5% too large in our tests."], "structure": {"cell": {"a": 6.88, "b": 6.855, "c": 4.811, "beta": 133.84}, "sites": [["V", "2a", 0, 0, 0], ["Mn", "4c", 0.0481, 0.6212, 0.7889], ["Mn", "4c", 0.2449, 0.8866, 0.7087], ["Ru", "2b", 0, 0.2551, 0.5]], "relaxed_in": "r²SCAN", "before_relaxation": {"source": "a calculated one from the Alexandria database", "space_group": "F-43m", "cell": {"a": 6.568}, "sites": [["V", "4a", 0, 0, 0], ["Mn", "16e", 0.6262, 0.6262, 0.6262], ["Ru", "4c", 0.25, 0.25, 0.25]]}}, "values": {"formation_energy_eV_per_atom": 0.078, "energy_above_hull_meV_per_atom": 253, "cohesive_energy_eV_per_atom": 3.9, "band_gap_eV": 0.0, "states_at_fermi_level_per_eV_per_atom": 0.91, "unenhanced_sommerfeld_coefficient_mJ_per_K2_per_mol_of_atoms": 2.15, "density_g_per_cm3": 7.54, "volume_Å3_per_atom": 13.64, "magnetic_order": "antiferromagnetic", "kind_of_order_is_decided_in_this_method": true, "net_moment_μB_per_formula_unit": 0.0, "dimensions_of_bonding": 3, "is_polar": true, "nearest_neighbours_Å": {"Mn–Mn": 2.37, "V–Mn": 2.65, "Mn–Ru": 2.71}, "neighbours": {"V": "12 Mn at 2.65 to 3.08 Å and 4 Ru (2 at 2.97 and 2 at 3.00 Å)", "Mn1": "6 Mn at 2.37 to 2.54 Å, 3 V (1 at 2.65, 1 at 2.89 and 1 at 3.08 Å) and 3 Ru (1 at 2.73, 1 at 2.78 and 1 at 3.12 Å) [icosahedron]", "Mn2": "6 Mn at 2.38 to 2.56 Å, 3 V (1 at 2.67, 1 at 2.94 and 1 at 2.95 Å) and 3 Ru (1 at 2.71, 1 at 2.81 and 1 at 3.02 Å) [icosahedron]", "Ru": "12 Mn at 2.71 to 3.12 Å and 4 V (2 at 2.97 and 2 at 3.00 Å)"}, "lowest_mixture_of_other_formulas": [{"formula": "Mn3Ru", "space_group": "P4/mmm", "share_of_atoms": 0.667, "formation_energy_eV_per_atom": -0.151, "structure_is_from": "our own calculations"}, {"formula": "VMn", "space_group": "Pm-3m", "share_of_atoms": 0.333, "formation_energy_eV_per_atom": -0.224, "structure_is_from": "the Materials Project"}], "energy_above_that_mixture_meV_per_atom": 253}, "notes_on_the_results": {"notes": ["The crystal's relaxation began in space group F-43m with 6 atoms in the primitive cell, and didn't keep that symmetry."]}, "run_times": {"relaxation_and_ground_state": ["The learned potential PET-OMat, first guess at the structure, which DFT may not use (6 atoms): 10 s on 4 vCPUs (AMD EPYC).", "r²SCAN single point, 21 runs: from 3 s (6 atoms, 8×8×8 k-mesh, light settings) to 68 s (12 atoms, 216 k-points, spin-polarised, light settings) on 4 vCPUs, summing to 7.3 min.", "r²SCAN single point, 3 runs (12 atoms, spin-polarised): from 9 s (216 k-points, light settings) to 46 s (500 k-points) on 16 vCPUs, summing to 88 s.", "r²SCAN relaxation, 2 runs (6 atoms, 8×8×8 k-mesh): 6 s (5 steps) and 14 s (spin-polarised, 7 steps) on 4 vCPUs (AMD EPYC).", "r²SCAN relaxation, 5 runs (spin-polarised): from 8 s (6 atoms, 8×8×8 k-mesh, 6 steps) to 1.9 min (12 atoms, 256 k-points, 13 steps) on 16 vCPUs, summing to 4.4 min.", "r²SCAN single point, 4 runs (6 atoms, spin-polarised): from 14 s (432 k-points, light settings) to 31 s (5×5×5 k-mesh) on 4 vCPUs (AMD EPYC), summing to 87 s.", "r²SCAN single point with band energies (12 atoms, 500 k-points, bands at 366 k-points, spin-polarised): 61 s on 16 vCPUs (AMD EPYC).", "Together these used 2.5 vCPU-hours."]}}